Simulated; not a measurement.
{"property": "adsorption energy", "adsorbate": "HCl", "adsorbate_name": "hydrogen chloride", "adsorbate_formula": "HCl", "surface": "TiN(111), with a full layer of O in the places of the next N", "series": ["Adsorption of the hydrides of Si, P, S and Cl on TiN(111), with a full layer of O in the places of the next N, changing the element", "Adsorption of the hydrogen halides on TiN(111), with a full layer of O in the places of the next N, changing the halogen", "Adsorption of chlorinating gases on TiN(111), with a full layer of O in the places of the next N, changing the gas", "Adsorption of HCl on TiN(111), changing how the surface is ended"], "definition": "The energy of the slab with one adsorbate, less those of the relaxed clean slab and the free adsorbate, so that a negative one means binding. It has no zero-point, thermal or spin–orbit term.", "method": "Plane-wave PAW DFT, with a dipole correction and Gaussian smearing of 0.2 eV, extrapolated to none. r²SCAN+rVV10 relaxed the slabs at a cutoff of 570 eV with a shifted 2×2 mesh, and their energies are single points with a shifted 3×3 mesh. rev-vdW-DF2 and vdW-DF2 each relaxed the lowest structure and its references again, with no search of its own (so a looser form may be lower in it) and with the slab scaled to its own lattice, at 510 eV (570 for vdW-DF2). The free adsorbate is in a box, at Γ with 0.01 eV of smearing. The DFT code's cutoffs are the middle of a smooth edge, and its single points have its search for lower electronic states. The slab's runs have no spin.", "slab": "The slab was cut from the bulk crystal, with 7 atomic layers, of which 4 are Ti. The lowest 3 are held at the bulk's places. A held layer of O covers its back. Its cell has 48 Ti, 36 N and 24 O, and one adsorbate on one side, which is 1.08 per nm².", "search": "The learned potential PET-MAD with D3 and another learned potential proposed poses from 208 starts and 24 further moves. DFT took a few steps in 10 trials, and went on to relax 4. The search was for the whole molecule, and didn't look for its reactions, whose products may lie much lower. Starts were put in contact, so a barrier may lie between the gas and a structure here.", "known_errors": "This sort of face wasn't checked against measurements. On others r²SCAN+rVV10 mostly bound small adsorbates too strongly, with mean errors of 23% for atoms, radicals and CO on bare metals, 31% for other molecules there and 41% on bare conducting compounds. Against the RPA on its own structures, on Cu, Ru, Mo and TiN, r²SCAN+rVV10 bound molecules more strongly by 0.42 eV on average (44%, in 38 cases), and atoms and radicals by 0.45 eV (12%, in 17). rev-vdW-DF2 did so by 21% and 13%. In 70 random cases, two searches that were at least as thorough as this one differed by over 0.05 eV in five (by up to 1.2 eV, or about 50%), and in a sixth only one of them found a minimum with the molecule whole. So a lower structure is missed in a few per cent or more. In 25 cases, 1.3 to 2 times the area moved the energy by 0.02 eV on average (1%), and 0.19 at most. On ten metallic faces two more held layers moved CO's and O's energies by 0.06 eV on average (2%), and by 0.13 at most.", "notes": ["The full, ordered layer is an idealised ending."], "adsorption_energy_eV": {"r²SCAN+rVV10": -0.19, "rev-vdW-DF2": -0.17, "vdW-DF2": -0.19}, "agreement": "The 3 functionals agree on the sign. They span 0.02 eV, or 11% of r²SCAN+rVV10's value.", "in_r²SCAN+rVV10": {"geometry": {"about": "A bond here is a distance within 0.4 Å of the sum of two covalent radii, or 0.3 Å with H.", "binding": "No atom of it is within bonding distance of the surface. It donates 1 hydrogen bond.", "hydrogen_bonds_ang": [{"adsorbate Cl–H···O": 1.98}], "height_of_its_lowest_Cl_over_the_outermost_O_ang": 3.04, "its_most_changed_bonds_free_and_adsorbed_ang": {"Cl–H": [[1.278, 1.289]]}, "largest_move_in_the_slab_but_for_H_ang": {"Ti": 0.02}, "shortest_distance_to_its_periodic_images_ang": 9.79}, "parts_of_the_energy_eV": {"straining_the_slab": 0.01, "straining_the_adsorbate": 0.0, "joining_the_two_in_those_shapes": -0.2}, "rVV10's_term_within_the_whole_eV": -0.1, "bader_charges_e": {"net_on_the_adsorbate's_atoms": -0.01, "at_its_closest_bonds_before_and_after": {"adsorbate H": [0.29, 0.33], "surface O (which had bonds to 3 Ti)": [-1.19, -1.22]}}, "dipole_of_the_free_adsorbate_debye": 1.12, "work_function_clean_and_covered_eV": [5.64, 6.13], "d_band_centre_of_the_clean_site_from_the_fermi_level_eV": {"Ti": 0.69}, "vibrations": {"about": "Harmonic and unscaled. The slab is fixed. Modes against the surface are rough, and those under 100 cm⁻¹ aren't listed.", "free_per_cm": [2974], "adsorbed_per_cm": [2809, 337, 323], "change_of_zero_point_energy_on_adsorption_eV": 0.04}, "other_relaxed_structures": [{"binding": "No atom of it is within bonding distance of the surface, and it has no ordinary hydrogen bond.", "energy_from_the_same_zero_eV": -0.15}], "structure": {"about": "In Å, from the slab's nearest atom, with z along the outward normal.", "cell_ang": [[10.347, 0.0, 0.0], [-5.174, 8.961, 0.0], [0.0, 0.0, 26.0]], "adsorbate": ["Cl -0.34 -1.10 3.03", "H -0.16 -0.48 1.91"], "nearest_atoms_of_the_slab": ["O 0.00 0.00 0.00", "O 0.00 -2.99 -0.02", "Ti 0.87 -1.49 -0.96", "O -2.59 -1.50 -0.02", "Ti -1.72 0.01 -0.96", "O 2.59 -1.49 -0.02", "Ti 0.87 1.50 -0.95", "O -2.59 1.49 -0.02", "O 2.59 1.49 -0.02", "O 0.00 2.99 -0.02"]}}, "as_the_other_functionals_relaxed_it": {"rev-vdW-DF2": {"lattice_longer_by_percent": 0.1, "distance_from_its_H_to_Ti_ang": 3.3}, "vdW-DF2": {"lattice_longer_by_percent": 2.5, "distance_from_its_H_to_Ti_ang": 3.41, "note": "Relaxed again without the adsorbate, its slab ended 0.02 eV below its first form in this functional, and its energies count from that lower one."}}, "orbital_levels_from_the_vacuum_eV": {"about": "An empty level within 1.2 eV of the vacuum is left out.", "r²SCAN+rVV10": {"free_adsorbate": {"highest_filled": -8.34}}}, "runs_below": "They are those on the slab with its adsorbate, and any that ran out of memory. The references' had like inputs, and are left out with their warnings. The first steps were stopped after six on purpose, which the DFT code can call a failure.", "run_times": ["relaxations with a learned potential, and not DFT (110 atoms): 19 s on one shared H100.", "search for poses with the learned potential PET-MAD-S 1.6.0 and D3 (110 atoms): 593 s on 16 vCPUs (AMD EPYC).", "r²SCAN+rVV10 first steps from several poses in the DFT code, 3 runs (110 atoms): 450 to 893 s each on 8 vCPUs (AMD EPYC).", "r²SCAN+rVV10 relaxation, 3 runs (110 atoms): 85 to 294 s each on 8 vCPUs (AMD EPYC).", "r²SCAN+rVV10 forces at displaced structures, for vibrations, in the DFT code (110 atoms): 874 s on 8 vCPUs (AMD EPYC).", "r²SCAN+rVV10 single point, 4 runs (110 atoms): 369 to 560 s each on 8 vCPUs (AMD EPYC).", "rev-vdW-DF2 relaxation (110 atoms): 208 s on 8 vCPUs (AMD EPYC).", "rev-vdW-DF2 single point (110 atoms): 108 s on 8 vCPUs (AMD EPYC).", "vdW-DF2 relaxation (110 atoms): 447 s on 8 vCPUs (AMD EPYC).", "vdW-DF2 single point (110 atoms): 153 s on 8 vCPUs (AMD EPYC)."]}